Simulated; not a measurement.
{"formula": "KHg2RhF8", "space_group": "P2/m", "property": "Bader charges", "method": {"name": "r²SCAN, with Bader's analysis of the density", "program": "our DFT code", "known_error": "In our tests on over 100 crystals, our DFT code's and VASP's mean charges of an element differed by 0.01 e in the median, and by about 0.3 e at most, in perchlorates, where our DFT code's match a calculation with all the electrons."}, "notes": ["Sites are numbered by element in the order of the structure's list, and are given only where an element's atoms differ by 0.05 e or more.", "A Bader charge is not an oxidation state: in a salt it's usually smaller, and in an alloy it also counts how the atoms share the space.", "Our own script averages the atoms' charges, and gives any maximum of the density on a bond between two like atoms of a non-metal or metalloid to those atoms.", "The values leave out spin–orbit coupling."], "caution": "The crystal's structure or ground state is in some doubt; see the notes after the results.", "structure": {"cell": {"a": 4.339, "b": 7.461, "c": 5.439, "beta": 102.7}, "sites": [["K", "1a", 0, 0, 0], ["Hg", "2l", 0.5, 0.2504, 0.5], ["Rh", "1b", 0, 0.5, 0], ["F", "2m", 0.4321, 0, 0.7212], ["F", "2n", 0.4256, 0.5, 0.2242], ["F", "4o", 0.0483, 0.305, 0.7628]], "relaxed_in": "r²SCAN", "starting_structure": "a calculated one from the Alexandria database"}, "values": {"mean_charges_e": {"K": 0.89, "Hg": 1.33, "Rh": 1.69, "F": -0.66}, "charges_of_unlike_sites_e": {"F1": -0.7, "F2": -0.62, "F3": -0.66}, "mean_basin_volumes_Å3": {"K": 17.3, "Hg": 18.6, "Rh": 11.9, "F": 13.1}}, "ground_state": {"method": "r²SCAN", "program": "our DFT code", "energy_above_hull_meV_per_atom": 42, "magnetic_order": "none"}, "notes_on_the_results": {"notes": ["The remaining notes are on the crystal's structure and ground state.", "In our tests on compounds of Rh, Ir, Pd, Pt or Au with oxygen or a halogen, so narrow a gap in r²SCAN was typically 45 to 65% narrower than HSE06's, which may itself be too wide."]}, "run_times": {"this_property": ["Our DFT code, r²SCAN single point with Bader charges (12 atoms, 224 k-points): 36 s on 4 vCPUs (Intel Xeon)."]}}